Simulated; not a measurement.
{"formula": "Ba5Mg18Si13", "space_group": "P-62m", "property": "surface energy and work function", "of": {"face": "(1 0 -1 0)", "terminations": ["Mg, with MgSi at 0.13 Å beneath it as cut", "Ba, with Si at 0.32 Å beneath it as cut"]}, "method": {"name": "r²SCAN on a slab", "program": "dft", "known_error": "In our r²SCAN tests, work functions were 0.2 eV too low on average and up to 0.7 (37 faces of 16 crystals), and five elements' mean surface energies within 21% of measurement; compounds' are untested."}, "notes": ["The surface stress is rough: in our test on one face of a metal, it went from 0.8 to 1.9 N/m with the mesh and the thickness.", "The slab's two sides differ, so its energy and stress are their means, and any pair of numbers is in the order of the terminations.", "The slab is bare and stoichiometric. A learned potential (PET-OMat) chose its cut and starting positions, from which r²SCAN relaxed it, with its middle held. A reconstruction may have been missed, and no other thickness was tried."], "structure": {"cell": {"a": 14.515, "c": 4.489}, "sites": [["Ba", "2c", "1/3", "2/3", 0], ["Ba", "3g", 0.1802, 0, 0.5], ["Mg", "3f", 0.559, 0, 0], ["Mg", "3g", 0.7221, 0, 0.5], ["Mg", "6j", 0.1774, 0.8047, 0], ["Mg", "6k", 0.1218, 0.4837, 0.5], ["Si", "1a", 0, 0, 0], ["Si", "3f", 0.3717, 0, 0], ["Si", "3f", 0.8338, 0, 0], ["Si", "6k", 0.167, 0.6925, 0.5]], "relaxed_in": "r²SCAN", "starting_structure": "a calculated one from the Materials Project", "slab": {"atoms": 36, "thickness_A": 12.6, "surface_cell": {"a": 4.49, "b": 14.51, "gamma": 90.0}}}, "values": {"mean_surface_energy_J_per_m2": 0.79, "work_function_eV": [3.28, 2.41], "mean_tensile_surface_stress_averaged_over_directions_N_per_m": 0.5, "outer_atoms_move_out_from_slab_middle_A": [{"Mg": -0.16}, {"Ba": -0.01}]}, "ground_state": {"method": "r²SCAN", "program": "dft", "energy_above_hull_meV_per_atom": 3, "magnetic_order": "none"}, "notes_on_the_results": {"notes": ["The cut breaks 13.8 Ba–Mg (3.60 to 3.84 Å), 10.7 Mg–Mg (3.17 to 3.26 Å), 7.7 Mg–Si (2.67 to 2.83 Å) and 6.1 Ba–Si (3.45 to 3.57 Å) bonds per nm², besides 3.1 Mg–Si (3.16 Å) contacts, for the two new faces together."]}, "run_times": {"this_property": ["The learned potential PET-OMat, first guess at the structure, which DFT may not use (36 atoms): 16 s on 4 vCPUs (Intel Xeon).", "The learned potential PET-OMat, screening and relaxations of candidate slabs, 4 runs: from 79 s (at most 112 atoms, 1 face) to 5.0 min (at most 112 atoms, 7 faces) on 16 vCPUs, summing to 10 min.", "r²SCAN relaxation in a fixed cell, 5 runs (cell with vacuum): from 80 s (36 atoms, 27 k-points, 6 steps) to 5.2 min (108 atoms, 9 k-points, 7 steps) on 16 vCPUs (Intel Xeon), summing to 16 min.", "r²SCAN single point, 8 runs: from 60 s (36 atoms, 351 k-points) to 9.6 min (108 atoms, 26 k-points, cell with vacuum) on 16 vCPUs (Intel Xeon), summing to 28 min.", "Together these used 14 vCPU-hours.", "These runs were for 5 cuts of its faces together."]}}